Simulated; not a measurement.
{"formula": "Cu2SnS3", "space_group": "Cc", "property": "cell", "units": {"volume": "Å³ per atom", "a": "Å", "b": "Å", "c": "Å", "β": "degrees"}, "notes": ["The measured volume is a single paper's, mostly at room temperature, and other papers' can differ from it by 1 or 2%.", "A calculated cell leaves out zero-point and thermal expansion, unless its method names them.", "The starting structure is a measured one from the Crystallography Open Database, with 12 atoms in the primitive cell.", "A method without structure_from relaxed the crystal itself. Its time sums all of its runs on this crystal, with any search of magnetic orders. A method with structure_from starts from that ground state, whose runs its time leaves out, and so does one with relaxed_again_from, which then relaxes the crystal by its own method. Runs on elements and free atoms, which many crystals share, are mostly left out too. Machines differ, so like runs' times can differ severalfold. K-points are counted before symmetry."], "calculated": {"the local density approximation": [{"method": "LDA", "program": "our DFT code", "values": {"volume": 18.93, "a": 6.526, "b": 11.296, "c": 6.546, "β": 109.68}, "vCPU_hours": 0.38, "longest_run": "Our DFT code, LDA single point (12 atoms, 448 k-points): 27 s on 16 vCPUs (Intel Xeon)"}], "GGAs": [{"method": "AM05", "program": "VASP 6.6.1", "values": {"volume": 19.66, "a": 6.604, "b": 11.439, "c": 6.632, "β": 109.65}}, {"method": "BLYP", "program": "our DFT code", "values": {"volume": 22.1, "a": 6.865, "b": 11.895, "c": 6.898, "β": 109.71}, "vCPU_hours": 0.58, "longest_run": "Our DFT code, BLYP relaxation (12 atoms, 180 k-points, 8 steps): 68 s on 16 vCPUs (Intel Xeon)"}, {"method": "PBE", "program": "VASP 6.6.1", "values": {"volume": 20.62, "a": 6.711, "b": 11.621, "c": 6.739, "β": 109.68}}, {"method": "PBE", "program": "our DFT code", "values": {"volume": 20.59, "a": 6.708, "b": 11.618, "c": 6.737, "β": 109.7}, "vCPU_hours": 0.54, "longest_run": "Our DFT code, PBE relaxation (12 atoms, 180 k-points, 6 steps): 37 s on 16 vCPUs (Intel Xeon)"}, {"method": "PBEsol", "program": "our DFT code", "values": {"volume": 19.53, "a": 6.592, "b": 11.413, "c": 6.615, "β": 109.68}, "vCPU_hours": 0.48, "longest_run": "Our DFT code, PBEsol single point (12 atoms, 448 k-points): 45 s on 16 vCPUs (Intel Xeon)"}, {"method": "PBEsol", "program": "VASP 6.6.1", "values": {"volume": 19.55, "a": 6.595, "b": 11.418, "c": 6.618, "β": 109.66}}, {"method": "revPBE", "program": "our DFT code", "values": {"volume": 21.17, "a": 6.77, "b": 11.726, "c": 6.799, "β": 109.71}, "vCPU_hours": 0.49, "longest_run": "Our DFT code, revPBE single point with band energies (12 atoms, 192 k-points, bands at 223 k-points): 42 s on 16 vCPUs (Intel Xeon)"}, {"method": "RPBE", "program": "our DFT code", "values": {"volume": 21.41, "a": 6.795, "b": 11.77, "c": 6.824, "β": 109.7}, "vCPU_hours": 0.52, "longest_run": "Our DFT code, RPBE relaxation (12 atoms, 180 k-points, 6 steps): 37 s on 16 vCPUs (Intel Xeon)"}], "GGAs with dispersion forces": [{"method": "BEEF-vdW", "program": "VASP 6.6.1", "values": {"volume": 21.15, "a": 6.767, "b": 11.73, "c": 6.793, "β": 109.69}}, {"method": "optB86b-vdW", "program": "VASP 6.6.1", "values": {"volume": 20.16, "a": 6.661, "b": 11.533, "c": 6.691, "β": 109.68}}, {"method": "optB88-vdW", "program": "VASP 6.6.1", "values": {"volume": 20.61, "a": 6.709, "b": 11.621, "c": 6.74, "β": 109.68}}, {"method": "PBE+D3", "program": "our DFT code", "values": {"volume": 19.74, "a": 6.614, "b": 11.457, "c": 6.64, "β": 109.71}, "vCPU_hours": 0.48, "longest_run": "Our DFT code, PBE+D3 single point (12 atoms, 448 k-points): 35 s on 16 vCPUs (Intel Xeon)"}, {"method": "rev-vdW-DF2", "program": "VASP 6.6.1", "values": {"volume": 20.26, "a": 6.671, "b": 11.552, "c": 6.702, "β": 109.67}}, {"method": "revPBE+D3", "program": "our DFT code", "values": {"volume": 19.4, "a": 6.579, "b": 11.391, "c": 6.599, "β": 109.71}, "vCPU_hours": 0.4, "longest_run": "Our DFT code, revPBE+D3 single point (12 atoms, 448 k-points): 31 s on 16 vCPUs (Intel Xeon)"}, {"method": "rVV10", "program": "VASP 6.6.1", "values": {"volume": 20.94, "a": 6.744, "b": 11.68, "c": 6.775, "β": 109.69}}, {"method": "vdW-DF-cx", "program": "VASP 6.6.1", "values": {"volume": 19.83, "a": 6.624, "b": 11.467, "c": 6.653, "β": 109.68}}, {"method": "vdW-DF2", "program": "VASP 6.6.1", "values": {"volume": 22.74, "a": 6.932, "b": 12.009, "c": 6.965, "β": 109.72}}, {"method": "vdW-DF3-opt2", "program": "VASP 6.6.1", "values": {"volume": 20.15, "a": 6.659, "b": 11.531, "c": 6.689, "β": 109.68}}], "meta-GGAs": [{"method": "LAK", "program": "VASP 6.6.1", "values": {"volume": 21.14, "a": 6.768, "b": 11.722, "c": 6.791, "β": 109.67}}, {"method": "MS2", "program": "VASP 6.6.1", "values": {"volume": 20.18, "a": 6.663, "b": 11.537, "c": 6.692, "β": 109.72}}, {"method": "OFR2", "program": "VASP 6.6.1", "values": {"volume": 19.72, "a": 6.611, "b": 11.45, "c": 6.638, "β": 109.65}}, {"method": "r²SCAN", "program": "our DFT code", "values": {"volume": 19.98, "a": 6.642, "b": 11.502, "c": 6.665, "β": 109.64}, "vCPU_hours": 0.53, "longest_run": "Our DFT code, r²SCAN single point with band energies (12 atoms, 192 k-points, bands at 277 k-points): 22 s on 16 vCPUs (AMD EPYC)"}, {"method": "r²SCAN", "program": "VASP 6.6.1", "values": {"volume": 20.0, "a": 6.643, "b": 11.51, "c": 6.665, "β": 109.64}}, {"method": "r²SCAN", "program": "ABINIT 10.8.3", "values": {"volume": 20.04, "a": 6.648, "b": 11.516, "c": 6.67, "β": 109.64}}, {"method": "r²SCAN+D3", "program": "our DFT code", "values": {"volume": 19.63, "a": 6.605, "b": 11.434, "c": 6.625, "β": 109.64}, "vCPU_hours": 0.63, "longest_run": "Our DFT code, r²SCAN+D3 single point (12 atoms, 448 k-points): 36 s on 16 vCPUs (Intel Xeon)"}, {"method": "r²SCAN+D4", "program": "our DFT code", "values": {"volume": 19.73, "a": 6.615, "b": 11.453, "c": 6.636, "β": 109.65}, "vCPU_hours": 0.62, "longest_run": "Our DFT code, r²SCAN+D4 single point with band energies (12 atoms, 192 k-points, bands at 277 k-points): 49 s on 16 vCPUs (Intel Xeon)"}, {"method": "r²SCAN+rVV10", "program": "our DFT code", "values": {"volume": 19.72, "a": 6.614, "b": 11.451, "c": 6.634, "β": 109.65}, "vCPU_hours": 0.6, "longest_run": "Our DFT code, r²SCAN+rVV10 single point with band energies (12 atoms, 192 k-points, bands at 277 k-points): 23 s on 16 vCPUs (AMD EPYC)"}, {"method": "SCAN", "program": "VASP 6.6.1", "values": {"volume": 19.86, "a": 6.628, "b": 11.483, "c": 6.649, "β": 109.61}}], "hybrid functionals": [{"method": "B3LYP", "program": "our DFT code", "values": {"volume": 21.51, "a": 6.802, "b": 11.802, "c": 6.817, "β": 109.37}, "vCPU_hours": 6.1, "longest_run": "Our DFT code, B3LYP single point (12 atoms, 63 k-points, spin-polarised): 5.0 min on 16 vCPUs (AMD EPYC)"}, {"method": "HSE06", "program": "our DFT code", "values": {"volume": 20.35, "a": 6.679, "b": 11.583, "c": 6.696, "β": 109.45}, "vCPU_hours": 9.2, "longest_run": "Our DFT code, HSE06 single point (12 atoms, 63 k-points): 8.8 min on 16 vCPUs (Intel Xeon)"}, {"method": "HSE06+D3", "program": "our DFT code", "values": {"volume": 19.42, "a": 6.576, "b": 11.4, "c": 6.595, "β": 109.53}, "vCPU_hours": 6.0, "longest_run": "Our DFT code, HSE06+D3 single point (12 atoms, 63 k-points): 5.7 min on 16 vCPUs (Intel Xeon)"}, {"method": "HSEsol", "program": "our DFT code", "values": {"volume": 19.58, "a": 6.596, "b": 11.431, "c": 6.614, "β": 109.53}, "vCPU_hours": 16, "longest_run": "Our DFT code, HSEsol relaxation (12 atoms, 63 k-points, 6 steps): 27 min on 16 vCPUs (Intel Xeon)"}, {"method": "PBE0", "program": "our DFT code", "values": {"volume": 20.31, "a": 6.674, "b": 11.574, "c": 6.69, "β": 109.43}, "vCPU_hours": 7.4, "longest_run": "Our DFT code, PBE0 single point (12 atoms, 63 k-points, spin-polarised): 11 min on 16 vCPUs (Intel Xeon)"}, {"method": "r²SCAN0", "program": "our DFT code", "values": {"volume": 20.04, "a": 6.645, "b": 11.526, "c": 6.659, "β": 109.42}, "vCPU_hours": 6.4, "longest_run": "Our DFT code, r²SCAN0 single point (12 atoms, 63 k-points, spin-polarised): 11 min on 16 vCPUs (AMD EPYC)"}, {"method": "r²SCANh", "program": "our DFT code", "values": {"volume": 19.96, "a": 6.639, "b": 11.503, "c": 6.658, "β": 109.56}, "vCPU_hours": 4.3, "longest_run": "Our DFT code, r²SCANh single point (12 atoms, 63 k-points, spin-polarised): 3.6 min on 16 vCPUs (AMD EPYC)"}]}, "without_a_value": [{"methods": ["revTPSS in VASP"], "why": "Our set-up doesn't run it."}, {"methods": ["r²SCAN-L in VASP"], "why": "Our set-up doesn't run it."}]}